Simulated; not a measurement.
{"formula": "MgSb2O6", "space_group": "P4_2/mnm", "property": "shifts of the vibrations at Γ with pressure", "method": {"name": "harmonic modes at Γ, from force constants by perturbation theory in r²SCAN, in cells with 2% less and more volume, with the shape and atoms relaxed", "program": "The DFT code, with our own scripts for the modes and their slopes", "known_error": "In our tests on 14 insulators without moments, half of 62 measured slopes, all under 10 cm⁻¹ per GPa, were met within 0.4, and nine in ten within 1.1."}, "notes": ["A Grüneisen parameter is −d ln ν/d ln V, and a slope is that times the frequency over the bulk modulus, both at zero pressure and 0 K.", "In our tests, two codes' Grüneisen parameters differed by up to 0.15 for lines above 170 cm⁻¹, and mostly by up to 0.4 for those from 90 to 150, and none under 90 was compared. For a line near 90 cm⁻¹ that pressure softens fast, they were −5.9 and −4.4.", "Polar modes are taken at their transverse frequencies.", "The values leave out spin–orbit coupling.", "The remaining notes are on the crystal's structure and ground state.", "The gap in r²SCAN is typically 20 to 30% too narrow, by our tests."], "structure": {"cell": {"a": 4.668, "c": 9.264}, "sites": [["Mg", "2a", 0, 0, 0], ["Sb", "4e", 0, 0, 0.3323], ["O", "4f", 0.3101, 0.3101, 0], ["O", "8j", 0.3016, 0.3016, 0.328]], "relaxed_in": "r²SCAN", "starting_structure": "a measured one from the Crystallography Open Database"}, "values": {"highest_mode_slope_cm-1_per_GPa": 6.2, "highest_mode_gruneisen_parameter": 1.44, "least_gruneisen_parameter_of_modes_from_50_cm-1": -4.4, "modes": [{"frequency_cm-1": 114, "symmetry": "Eg", "allowed_in": "Raman", "gruneisen_parameter": 0.6, "slope_cm-1_per_GPa": 0.3, "kinetic_energy_and_motion": "Sb 89%"}, {"frequency_cm-1": 125, "symmetry": "B1g", "allowed_in": "Raman", "gruneisen_parameter": -4.4, "slope_cm-1_per_GPa": -3.0, "kinetic_energy_and_motion": "O 100%"}, {"frequency_cm-1": 182, "symmetry": "Eu", "allowed_in": "infrared", "gruneisen_parameter": 0.45, "slope_cm-1_per_GPa": 0.4, "kinetic_energy_and_motion": "Sb 52%, Mg 33%"}, {"frequency_cm-1": 187, "symmetry": "B1u", "allowed_in": "neither Raman nor infrared", "gruneisen_parameter": 0.49, "slope_cm-1_per_GPa": 0.5, "kinetic_energy_and_motion": "Sb 82%"}, {"frequency_cm-1": 199, "symmetry": "A1u", "allowed_in": "neither Raman nor infrared", "gruneisen_parameter": -0.58, "slope_cm-1_per_GPa": -0.6, "kinetic_energy_and_motion": "O 100%"}, {"frequency_cm-1": 237, "symmetry": "Eg", "allowed_in": "Raman", "gruneisen_parameter": 0.19, "slope_cm-1_per_GPa": 0.2, "kinetic_energy_and_motion": "Sb 65%, O 35%"}, {"frequency_cm-1": 249, "symmetry": "B2g", "allowed_in": "Raman", "gruneisen_parameter": 1.07, "slope_cm-1_per_GPa": 1.4, "kinetic_energy_and_motion": "Sb 79%, O 21%"}, {"frequency_cm-1": 251, "symmetry": "A2g", "allowed_in": "neither Raman nor infrared", "gruneisen_parameter": -0.02, "slope_cm-1_per_GPa": 0.0, "kinetic_energy_and_motion": "O 100%"}, {"frequency_cm-1": 274, "symmetry": "Eu", "allowed_in": "infrared", "gruneisen_parameter": 0.53, "slope_cm-1_per_GPa": 0.8, "kinetic_energy_and_motion": "O 74%"}, {"frequency_cm-1": 281, "symmetry": "Eu", "allowed_in": "infrared", "gruneisen_parameter": 0.24, "slope_cm-1_per_GPa": 0.4, "kinetic_energy_and_motion": "O 74%, Mg 18%"}, {"frequency_cm-1": 290, "symmetry": "Eg", "allowed_in": "Raman", "gruneisen_parameter": 0.77, "slope_cm-1_per_GPa": 1.2, "kinetic_energy_and_motion": "O 65%, Sb 35%"}, {"frequency_cm-1": 320, "symmetry": "A1g", "allowed_in": "Raman", "gruneisen_parameter": 0.69, "slope_cm-1_per_GPa": 1.2, "kinetic_energy_and_motion": "Sb 97%"}, {"frequency_cm-1": 322, "symmetry": "Eu", "allowed_in": "infrared", "gruneisen_parameter": 1.73, "slope_cm-1_per_GPa": 3.0, "kinetic_energy_and_motion": "Mg 60%, O 29%"}, {"frequency_cm-1": 322, "symmetry": "B1g", "allowed_in": "Raman", "gruneisen_parameter": 0.77, "slope_cm-1_per_GPa": 1.4, "kinetic_energy_and_motion": "O 100%"}, {"frequency_cm-1": 359, "symmetry": "Eu", "allowed_in": "infrared", "gruneisen_parameter": 2.09, "slope_cm-1_per_GPa": 4.1, "kinetic_energy_and_motion": "Mg 60%, Sb 35%"}, {"frequency_cm-1": 362, "symmetry": "B1u", "allowed_in": "neither Raman nor infrared", "gruneisen_parameter": 1.13, "slope_cm-1_per_GPa": 2.2, "kinetic_energy_and_motion": "Mg 67%, O 27%"}, {"frequency_cm-1": 389, "symmetry": "B2u", "allowed_in": "neither Raman nor infrared", "gruneisen_parameter": 0.44, "slope_cm-1_per_GPa": 0.9, "kinetic_energy_and_motion": "O 100%"}, {"frequency_cm-1": 396, "symmetry": "A2u", "allowed_in": "infrared", "gruneisen_parameter": 1.21, "slope_cm-1_per_GPa": 2.6, "kinetic_energy_and_motion": "Mg 77%, Sb 17%"}, {"frequency_cm-1": 408, "symmetry": "A2g", "allowed_in": "neither Raman nor infrared", "gruneisen_parameter": 0.61, "slope_cm-1_per_GPa": 1.3, "kinetic_energy_and_motion": "O 100%"}, {"frequency_cm-1": 468, "symmetry": "Eg", "allowed_in": "Raman", "gruneisen_parameter": 1.51, "slope_cm-1_per_GPa": 3.8, "kinetic_energy_and_motion": "O 96%"}, {"frequency_cm-1": 483, "symmetry": "A2u", "allowed_in": "infrared", "gruneisen_parameter": 1.58, "slope_cm-1_per_GPa": 4.1, "kinetic_energy_and_motion": "O 69%, Mg 16%, Sb 15%; stretches Mg–O and Sb–O"}, {"frequency_cm-1": 507, "symmetry": "Eu", "allowed_in": "infrared", "gruneisen_parameter": 1.69, "slope_cm-1_per_GPa": 4.6, "kinetic_energy_and_motion": "O 91%; stretches Mg–O"}, {"frequency_cm-1": 530, "symmetry": "A1g", "allowed_in": "Raman", "gruneisen_parameter": 1.4, "slope_cm-1_per_GPa": 4.0, "kinetic_energy_and_motion": "O 99%; stretches Mg–O"}, {"frequency_cm-1": 544, "symmetry": "B1u", "allowed_in": "neither Raman nor infrared", "gruneisen_parameter": 1.82, "slope_cm-1_per_GPa": 5.3, "kinetic_energy_and_motion": "O 82%, Mg 16%; stretches Mg–O"}, {"frequency_cm-1": 555, "symmetry": "Eg", "allowed_in": "Raman", "gruneisen_parameter": 1.33, "slope_cm-1_per_GPa": 4.0, "kinetic_energy_and_motion": "O 98%; stretches Sb–O"}, {"frequency_cm-1": 596, "symmetry": "Eu", "allowed_in": "infrared", "gruneisen_parameter": 1.73, "slope_cm-1_per_GPa": 5.6, "kinetic_energy_and_motion": "O 91%; stretches Sb–O and Mg–O"}, {"frequency_cm-1": 610, "symmetry": "B2g", "allowed_in": "Raman", "gruneisen_parameter": 1.08, "slope_cm-1_per_GPa": 3.6, "kinetic_energy_and_motion": "O 87%; stretches Mg–O and Sb–O"}, {"frequency_cm-1": 614, "symmetry": "A2u", "allowed_in": "infrared", "gruneisen_parameter": 1.18, "slope_cm-1_per_GPa": 3.9, "kinetic_energy_and_motion": "O 99%; stretches Sb–O"}, {"frequency_cm-1": 639, "symmetry": "Eg", "allowed_in": "Raman", "gruneisen_parameter": 1.88, "slope_cm-1_per_GPa": 6.5, "kinetic_energy_and_motion": "O 94%; stretches Sb–O"}, {"frequency_cm-1": 649, "symmetry": "Eu", "allowed_in": "infrared", "gruneisen_parameter": 1.8, "slope_cm-1_per_GPa": 6.3, "kinetic_energy_and_motion": "O 94%; stretches Sb–O"}, {"frequency_cm-1": 657, "symmetry": "A1g", "allowed_in": "Raman", "gruneisen_parameter": 1.67, "slope_cm-1_per_GPa": 5.9, "kinetic_energy_and_motion": "O 100%; stretches Sb–O"}, {"frequency_cm-1": 667, "symmetry": "B1u", "allowed_in": "neither Raman nor infrared", "gruneisen_parameter": 1.8, "slope_cm-1_per_GPa": 6.5, "kinetic_energy_and_motion": "O 99%; stretches Sb–O"}, {"frequency_cm-1": 698, "symmetry": "B1u", "allowed_in": "neither Raman nor infrared", "gruneisen_parameter": 0.97, "slope_cm-1_per_GPa": 3.7, "kinetic_energy_and_motion": "O 81%; stretches Sb–O"}, {"frequency_cm-1": 722, "symmetry": "B2g", "allowed_in": "Raman", "gruneisen_parameter": 1.13, "slope_cm-1_per_GPa": 4.4, "kinetic_energy_and_motion": "O 95%; stretches Sb–O and Mg–O"}, {"frequency_cm-1": 730, "symmetry": "A1g", "allowed_in": "Raman", "gruneisen_parameter": 1.23, "slope_cm-1_per_GPa": 4.8, "kinetic_energy_and_motion": "O 98%; stretches Sb–O"}, {"frequency_cm-1": 778, "symmetry": "A2u", "allowed_in": "infrared", "gruneisen_parameter": 1.51, "slope_cm-1_per_GPa": 6.3, "kinetic_energy_and_motion": "O 99%; stretches Sb–O"}, {"frequency_cm-1": 798, "symmetry": "B2g", "allowed_in": "Raman", "gruneisen_parameter": 1.44, "slope_cm-1_per_GPa": 6.2, "kinetic_energy_and_motion": "O 97%; stretches Sb–O"}], "bulk_modulus_GPa": 185, "percent_change_of_axes_for_1_percent_of_volume": {"a": 0.39, "c": 0.23}}, "ground_state": {"method": "r²SCAN", "program": "dft", "energy_above_hull_meV_per_atom": 0, "magnetic_order": "none"}, "notes_on_the_results": {"notes": ["A separate calculation of its harmonic spectrum, by frozen waves, found no imaginary mode at its own wavevectors."]}, "run_times": {"this_property": ["r²SCAN relaxation in a fixed cell, 5 runs (18 atoms, 192 k-points): from 6 s (1 step) to 11 s (2 steps) on 16 vCPUs (AMD EPYC), summing to 41 s.", "r²SCAN DFPT Γ-point phonons with their ground state, 3 runs (18 atoms, 64 k-points): 19 to 25 s each on 16 vCPUs (AMD EPYC), summing to 67 s.", "Together these used 29 vCPU-minutes."]}}